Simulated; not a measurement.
{"formula": "AgCd2InS4", "space_group": "I-42m", "property": "electronic permittivity and Born charges", "method": {"name": "HSE06 perturbation theory, with the ions held, on the structure from r²SCAN+rVV10", "program": "dft", "known_error": "In our tests of HSE06 on 19 crystals without moments, the electronic permittivity was typically 2% from the measured one, and at worst 35% too low."}, "notes": ["The indices and the reflectance, at normal incidence, hold well below the gap and above the vibrations, and the polarisability is by Clausius and Mossotti's relation. A single permittivity is a mean over directions, and the single index and the reflectance follow from the mean electronic permittivity. The principal indices are listed lowest first, and the birefringence is their spread.", "Tensors have x along a and y in the plane of a and b, and a Born tensor is that of the atom at its site's listed position, with a row for each direction of the field.", "The structure's stability wasn't tested in HSE06.", "The remaining notes are on the crystal's structure and ground state.", "r²SCAN+rVV10 puts Cu's and Ag's filled d levels too high, so such a compound's gap is typically 0.6 to 1.1 eV too narrow, and can close."], "caution": "Some of these results are doubtful; see the notes after them.", "structure": {"cell": {"a": 5.864, "c": 11.463}, "sites": [["Ag", "2a", 0, 0, 0], ["Cd", "4d", 0, 0.5, 0.25], ["In", "2b", 0, 0, 0.5], ["S", "8i", 0.2444, 0.2444, 0.377]], "relaxed_in": "r²SCAN+rVV10", "starting_structure": "a calculated one from the Alexandria database"}, "values": {"electronic_permittivity": 5.48, "refractive_index": 2.34, "principal_refractive_indices": [2.334, 2.346, 2.346], "birefringence": 0.012, "reflectance_below_the_gap": 0.161, "electronic_polarisability_Å3_per_formula_unit": 28.2, "electronic_permittivity_tensor": [[5.5, 0, 0], [0, 5.5, 0], [0, 0, 5.45]], "born_charges_e": [{"site": "Ag", "mean": 1.1, "tensor": [[1.15, 0, 0], [0, 1.15, 0], [0, 0, 0.98]]}, {"site": "Cd", "mean": 2.23, "tensor": [[2.22, 0.14, 0], [-0.14, 2.22, 0], [0, 0, 2.25]]}, {"site": "In", "mean": 2.84, "tensor": [[2.79, 0, 0], [0, 2.79, 0], [0, 0, 2.95]]}, {"site": "S", "mean": -2.1, "tensor": [[-2.09, 0.06, 0.35], [0.06, -2.09, 0.35], [0.29, 0.29, -2.11]]}]}, "ground_state": {"method": "r²SCAN+rVV10", "program": "dft", "energy_above_hull_meV_per_atom": 5, "magnetic_order": "none"}, "notes_on_the_results": {"notes": ["Where the gap without exact exchange is narrow or closed, as it is here, HSE06's electronic permittivity can be far off."]}, "run_times": {"this_property": ["HSE06 single point (8 atoms, 75 k-points): 27 s on 16 vCPUs (AMD EPYC).", "HSE06 DFPT permittivity and Born charges with their ground state (8 atoms, 75 k-points, 672-point k-mesh for the field's response in a reduced basis, 2×2×2 k-mesh for the exact exchange in that response): 56 min on 32 vCPUs (Intel Xeon).", "Together these used 30 vCPU-hours."]}}